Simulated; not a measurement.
{"property": "XPS core-level shifts at a defect", "host": "wurtzite BeO", "formula": "BeO", "space_group": "P6_3mc", "defect": "a vacancy of O next to a vacancy of O", "symbol": "v_O–v_O(+2)", "charge": 2, "series": ["Core-level shifts of the host's atoms around native defects in wurtzite BeO"], "method": "Every value is calculated by DFT, and not measured, in the plane-wave PAW program VASP 6.6.1. The cell has 224 sites, on a lattice from r²SCAN in our DFT code, with one mean-value k-point, a cutoff of 410 eV and the PAW files Be_GW and O. The start is the lowest state of this charge in an earlier search of many sites, shapes and spins, in r²SCAN and HSE06. Its relaxation is in the meta-GGA r²SCAN, as a closed shell. That state's bonds, charges and core levels are used to choose at most three atoms, within 5.5 Å of the defect. On that structure, r²SCAN, the screened hybrid HSE06 and the GGA PBEsol give each one's binding energy as the difference of two total energies (ΔSCF), without and with a whole core hole. Its electron leaves the cell, the valence electrons relax, and the atoms and the other core electrons are held. The hole has no spin, and there is no spin–orbit coupling. Such an energy holds a constant of the PAW file, so only its shift is given, from a reference in the same supercell. Our own code aligns each cell with the perfect one by its far atoms' core levels, and takes out the potential of a charged defect's images, as Kumagai and Oba's point charges (Phys. Rev. B 89, 195205) in the crystal's calculated static permittivity. Bader charges are from critic2, with the smooth valence density summed in the whole density's basins, so they can differ from all-electron ones. The warm-ups start from neutral atoms' density, which in a charged cell draws a harmless warning from VASP's mixer (BRMIX).", "definitions": "A positive shift is to a higher binding energy. It's that between two peaks of one sample, with one Fermi level, in the limit of few defects. A defect that moves the Fermi level also moves all the peaks together, which isn't counted. A charged defect's own potential is counted, with no screening by free carriers or by a nearby defect of the other sign. The initial-state part is from the Kohn–Sham core level in the ground state, and the screening part is the rest, which is negative where the electrons screen the hole better than at the reference. The final state is the one that an SCF with a closed shell reached, and there are no satellites, widths or intensities. Few atoms lie beside a dilute defect, so a shift doesn't show that its peak could be seen. A small v is a vacancy.", "lab_check": "This method missed its lab check, whose mark was a mean miss of 25%. On 36 shifts of a host's atom with one or two known bonds changed, r²SCAN's mean miss was 0.63 eV, or 56% of the measured shifts' mean size (59% in HSE06 and 52% in PBEsol). Of the 34 that were measured at 0.3 eV or more, it gave 33 the right sign and 1 almost no shift, but it gave the smaller shift of Si–H in silicon the wrong sign. All are lines of O, C, Si, Ge or As, so no metal's line was checked, and none was measured at a lone defect in a bulk crystal. They are of the same bond at a surface, at an interface or in a film, where its strain, screening and charge differ. Our shift was too large in 13 of the 14 where our defect was charged (mostly O–H), and too small in 15 of the 22 where it was neutral. On 6 shifts between two forms of a guest, mostly in heavily doped or implanted samples, r²SCAN's mean miss was 2.55 eV (89%), with every sign right. Most of that miss is from two shifts in SiO₂ between forms of opposite charge, which it made about 2.5 times too large.", "known_error": "In our tests in r²SCAN, a cell about twice as large moved 35 shifts at 16 charged defects by a mean 0.02 eV (1.5% of their mean size) and at most 0.08, and 12 shifts at 6 neutral ones by a mean 0.04 eV (6%) and at most 0.15, at a deep defect in silicon. A cutoff of 600 eV with harder PAW files for the light elements moved 20 shifts by a mean 0.01 eV (0.7%). Like atoms' core levels in the perfect cells differ by up to 0.04 eV, and mostly by under 0.01, so a shift of under 0.1 eV means little. Searching 61 defects again, with three times the random moves, found a lower state at 7 of their 183 stable charges (4%).", "notes": ["Any electrons in the empty site are counted in its neighbours' Bader charges, and can be shared out unevenly among like atoms, so only their sum is reliable.", "For Be 1s, r²SCAN's initial-state shifts are rough, and so are its screening parts. The whole shifts aren't affected."], "lines": [{"line": "Be 1s", "atom": "Be1", "which": "the Be whose bonds the defect changes most, or one of several such, which is on or near a site of its own, 1.4 Å from the nearest part of the defect", "neighbours_in_r²SCAN": "3 O at 1.59 to 2.06 Å and 1 Be at 2.25 Å", "Bader_charge_in_r²SCAN_e": 0.37, "against": "the line of Be in the perfect crystal", "shift_eV": {"r²SCAN": 0.85, "HSE06": 0.96, "PBEsol": 1.02}, "agreement_between_methods": "The three methods agree on the sign. They span 0.17 eV, or 18% of their mean size.", "alignment_and_images_included_in_r²SCAN_eV": 0.88, "reference_sites_in_r²SCAN": [{"neighbours": "4 O at 1.64 to 1.65 Å", "Bader_charge_e": 1.72}]}, {"line": "O 1s", "atom": "O8", "which": "of the O at and around the defect, the one with the largest initial-state shift, which is on or near a site of its own, 2.6 Å from the nearest part of the defect", "neighbours_in_r²SCAN": "5 Be at 1.65 to 2.06 Å", "Bader_charge_in_r²SCAN_e": -1.76, "against": "the line of O in the perfect crystal", "shift_eV": {"r²SCAN": 1.19, "HSE06": 1.19, "PBEsol": 1.2}, "agreement_between_methods": "The three methods agree on the sign. They span 0.01 eV, or 1% of their mean size.", "parts_in_r²SCAN_eV": {"initial_state": 1.55, "screening": -0.36}, "alignment_and_images_included_in_r²SCAN_eV": 0.84, "reference_sites_in_r²SCAN": [{"neighbours": "4 Be at 1.64 to 1.65 Å", "Bader_charge_e": -1.72}]}], "structure_in_r²SCAN": {"shape": "A 4-fold site of O is empty. A 4-fold site of O is empty. The two empty sites are 2.68 Å apart. Of the host's other atoms, these have drawn together: Be–Be from 2.68 to 2.25 Å.", "largest_force_eV_per_Å": 0.03, "triplet_above_the_closed_shell_at_this_structure_and_k_point_eV": 2.74, "nearest_and_most_shifted_atoms": {"columns": "atom, x, y and z (Å from the defect's middle), Bader charge (e), and initial-state shift (eV; Be 1s and O 1s) from its own site in the perfect crystal, or for one of the defect's own atoms from its reference", "rows": ["Be2 0.657 1.922 -0.581 +1.66 +1.39", "Be3 1.993 -0.392 -0.581 +1.66 +1.39", "Be4 0.726 0.420 -2.814 +1.66 +1.18", "Be5 0.987 0.571 1.736 +1.70 +1.57", "Be6 -0.671 -2.326 1.755 +1.70 +1.52", "Be7 -2.350 0.583 1.756 +1.70 +1.52", "O8 -0.661 -0.381 -3.196 -1.76 +1.55", "O9 0.671 0.389 3.248 -1.73 +1.50", "O10 2.001 2.697 -1.091 -1.73 +0.94", "O11 3.336 0.385 -1.091 -1.73 +0.94", "O12 -0.673 -1.944 3.258 -1.72 +1.47", "O13 -1.994 0.389 -1.098 -1.74 +1.31", "O14 2.009 -0.386 1.083 -1.75 +1.52", "O15 -0.660 -1.922 -1.099 -1.74 +1.31", "O16 0.670 1.933 1.082 -1.75 +1.52"]}, "primitive_cell_Å": ["2.6907 0.0000 0.0000", "-1.3454 2.3303 0.0000", "0.0000 0.0000 4.3706"], "supercell_matrix": [[-3, -5, 1], [-5, -3, -1], [4, 1, -2]], "nearest_image_Å": 12.5}, "run_times": ["r²SCAN relaxation in VASP, with core levels and a triplet's single point (222 atoms): 843 s on 16 vCPUs (AMD EPYC).", "r²SCAN relaxation of the perfect cell in VASP, with core levels (224 atoms): 248 s on 16 vCPUs (AMD EPYC).", "r²SCAN single point in VASP, and its Bader charges in critic2, 2 runs (222 to 224 atoms): 218 to 473 s each on 16 vCPUs (AMD EPYC).", "r²SCAN single points without a core hole and with each, in VASP, from a semilocal warm-up, 3 runs (222 to 224 atoms): 400 to 599 s each on 16 vCPUs (AMD EPYC, Intel Xeon).", "HSE06 single point without a core hole, in VASP, from a semilocal warm-up, 2 runs (222 to 224 atoms): 876 to 996 s each on 16 vCPUs (AMD EPYC, Intel Xeon).", "HSE06 single point with a core hole, in VASP, from a semilocal warm-up, 4 runs (222 to 224 atoms): 675 to 1,067 s each on 16 vCPUs (AMD EPYC).", "PBEsol single points without a core hole and with each, in VASP, from a semilocal warm-up, 3 runs (222 to 224 atoms): 211 to 298 s each on 16 vCPUs (AMD EPYC).", "PBEsol single point without a core hole, in VASP, from a semilocal warm-up (224 atoms): 63 s on 16 vCPUs (AMD EPYC)."]}